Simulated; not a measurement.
{"formula": "TlFePaO5", "space_group": "P-1", "property": "refractive index and optical absorption", "method": {"name": "r²SCAN+U by independent particles, moved to HSE06's gap, without excitons, local fields, phonons or spin–orbit coupling", "program": "dft", "known_error": "We have no test on magnets, and in our tests on 54 other crystals with direct gaps over 1.2 eV, it missed the refractive index measured below the gap by 3% on average."}, "notes": ["HSE06 can hold up moments and open a false gap in a compound that is really a metal, as many with one d electron or a mixed valence are.", "The onsets share the error of HSE06's gap. In our tests on 44 magnetic insulators of 3d metals, HSE06 missed the measured gap, mostly an edge of absorption, by 0.7 eV on average, and was usually too wide.", "Coordinates of k are in the reciprocal axes of the conventional cell.", "The remaining notes are on the crystal's structure and ground state.", "Few compounds of Pa have been made, so a missing competing phase is likelier than usual.", "In our tests on oxides, the gap in r²SCAN with a U missed measured ones by 0.5 eV on average, and was about as often too wide as too narrow.", "r²SCAN+U can choose the wrong magnetic order, or give one to a crystal that really has none."], "caution": "Some of these results are doubtful; see the notes after them.", "values": {"refractive_index_at_long_wavelengths": 2.55, "electronic_permittivity": 6.52, "refractive_index_at_589_nm": 2.54, "refractive_index_at_589_nm_by_polarisation": {"nearly perpendicular to the ab plane": 2.05, "at 34° from b": 2.58, "at 53° from a": 2.92}, "birefringence_at_long_wavelengths": 0.65, "birefringence_at_589_nm": 0.87, "abbe_number": null, "onset_of_direct_absorption_at_1_per_μm_eV": 1.28, "onset_above_band_gap_eV": 0.15, "onset_of_direct_absorption_at_10_per_μm_eV": 1.33, "direct_absorption_at_589_nm_per_μm": 0.52, "efficiency_of_an_ideal_solar_cell_0.5_μm_thick_by_direct_absorption_percent": 21.9}, "structure": {"cell": {"a": 6.017, "b": 6.166, "c": 8.052, "alpha": 106.06, "beta": 102.18, "gamma": 109.03}, "sites": [["Tl", "2i", 0.3361, 0.677, 0.2881], ["Fe", "2i", 0.3136, 0.6893, 0.7424], ["Pa", "1a", 0, 0, 0], ["Pa", "1b", 0, 0, 0.5], ["O", "2i", 0.046, 0.6704, 0.8302], ["O", "2i", 0.0652, 0.9059, 0.2454], ["O", "2i", 0.2749, 0.3779, 0.5912], ["O", "2i", 0.3085, 0.8829, 0.5947], ["O", "2i", 0.384, 0.1979, 0.0744]], "relaxed_in": "r²SCAN+U (U = 2.5 eV on Fe)", "starting_structure": "a calculated one from the Alexandria database"}, "ground_state": {"method": "r²SCAN+U", "program": "dft", "energy_above_hull_meV_per_atom": 165, "magnetic_order": "antiferromagnetic"}, "notes_on_the_results": {"notes": ["Every transition is moved up by 0.65 eV, which makes the least direct gap 1.28 eV, as in HSE06. The band gap in HSE06 is 1.12 eV, and without phonons nothing is absorbed between the two.", "The transition across r²SCAN+U's least direct gap, at the zone-boundary point k = (0, 0, 0.5), is weak: its Kane energy 2|p|²/m is 0.34 eV, as a mean over polarisations. No transition at that point up to 3.0 eV higher has a mean Kane energy of 1 eV. But absorption is strong just above that gap, so the transition across the least direct gap doesn't describe the edge.", "The polarisations' onsets lie close together: their spread, from where one reaches 1 per μm to where all do, is 0.08 eV.", "Up to 8 eV, the mean ε₂, smoothed by 0.1 eV, has peaks of 9.8 at 1.4 eV, 3.3 at 2.3 eV, 2.8 at 3.4 eV and 4.4 at 5.7 eV.", "Light of 589 nm lies above the direct gap, so the index there is the real part of a complex one, which we haven't tested and which can change fast with the wavelength. The mean index rises by 0.1114 from 656 to 486 nm, for an Abbe number of 14.0, which doesn't count, since the crystal absorbs at or near those wavelengths.", "Sunlight (AM1.5G) offers 43.7 mA/cm² above the band gap of 1.12 eV, of which a film 500 nm thick on a mirror, with no reflection at its front, absorbs 29.0 by direct transitions. With only the radiative loss of a perfect absorber with that gap, a film's efficiency would be 21.9%. That is as uncertain as the absorption near the edge.", "The shift exceeds the gap that it corrects, so the strength of the absorption near the edge is uncertain. Where that absorption is strong, the index is uncertain too, even at long wavelengths. In a magnet one shift for all transitions is crude, and those within an ion's own shell, which colour many such crystals, are missing. If p, d or f levels of Tl and Pa form a band edge, spin–orbit coupling mixes them, which can brighten a weak or forbidden transition, though not one that parity forbids. r²SCAN+U misplaces the f levels of Pa, so the transitions from or to them are unreliable.", "The remaining notes are on the crystal's structure and ground state.", "The crystal's relaxation began in space group C2/c with 16 atoms in the primitive cell, and didn't keep that symmetry."]}, "run_times": {"this_property": ["HSE06 single point with band energies (16 atoms, 36 k-points, bands at 8 k-points, spin-polarised): 9.1 min on 16 vCPUs (Intel Xeon).", "r²SCAN+U single point with independent-particle optics, 2 runs (16 atoms, 180 k-points, spin-polarised): 2.6 min (1 k-point for the optics, 56 empty bands) and 40 min (87 empty bands, k·p interpolation between the k-points) on 16 vCPUs (Intel Xeon).", "Together these used 14 vCPU-hours."]}}